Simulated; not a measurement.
{"step": "cyclo[CH(O)CHCHCHCH]* → (Cp)* + O*", "abbreviations": {"Cp": "cyclopentadienyl, C5H5"}, "face": "Ir(111)", "about": "Part of a network of reactions for the thermal atomic layer deposition of Ir on itself. The slab was cut from the crystal at rev-vdW-DF2's lattice (a = 3.859 Å), and is 11.1 Å thick, with its lowest 67% of atoms held. In rev-vdW-DF2's tests of this slab with Cl, CO and an adatom, a finer k-mesh than the energies' moved an energy of adsorption by up to 0.02 eV (1.0%), a wider cell (where the site was the same) by 0.05 eV (2.3%), and more held layers by 0.06 eV (2.9%), where the percentages are of those energies' mean size.", "method": "Plane-wave PAW DFT in our DFT code. rev-vdW-DF2 made the structures and vibrations, from starts that learned potentials proposed, and r²SCAN+rVV10, optB88-vdW and RPBE are single points on those structures. optB88-vdW is close kin to rev-vdW-DF2, so their agreement shows little, and RPBE has no dispersion, so it binds large fragments too weakly. A star marks what is adsorbed. Each fragment is alone in its cell on a clean face, where a film that grows is crowded and rough. Energies are electronic, with no zero-point energy unless they say so. The slab is Ir96, with its lowest 64 atoms held, in a cell of 1.03 nm² by 27.5 Å, with a dipole correction. Its k-mesh is 2×2 shifted for structures and 3×3 shifted for energies, which are extrapolated from a Gaussian smearing of 0.2 eV. Each energy had a search for lower electronic states. rev-vdW-DF2's also tested for a magnet, and the other methods have spin only where it found one. Wavenumbers are with the slab held still, so by the reduced mass the stretch of a bond to one of its atoms is too low, by up to about half where that atom is much the lighter. Reactants and products are each at their lowest found, and apart, from runs that aren't among those timed here. Atoms count as bonded within 1.22 times the sum of their covalent radii plus 0.1 Å, and hollows of different stacking aren't told apart.", "search": "The learned potential PET-MAD began 18 scans and 40 guesses with the bonds half made, and refined the lowest, which it also tried at 24 other places. Another learned potential climbed from 32 copies of the lowest tops. DFT tried 3 of the lowest paths, and a lower one may exist. Moves between sites and conformers are taken to be faster than the step. One calculator jumped between all these structures, which is the likely cause of any warning on its trajectory's energy.", "known_errors": ["Against 15 barriers of small molecules on Ru, Rh, Ir and NiAl, derived from measurements (three are those of functionals that match molecular beams, one of them RPBE), the mean absolute error was 0.41 eV (46% of the mean size) in rev-vdW-DF2, 0.50 (55%) in r²SCAN+rVV10, 0.35 (39%) in optB88-vdW and 0.16 (18%) in RPBE. On average rev-vdW-DF2 put the 7 from the gas 0.56 eV (77%) too low, the 5 splittings on the surface 0.29 eV (31%) too low and the 3 recombinations 0.28 eV (22%) too high. In rev-vdW-DF2, 29 differences between them of over 0.2 eV (0.87 on average) were 58% off, and 86% had the right sign. So rev-vdW-DF2 missed our pass mark (0.2 eV and 25%, with differences under 50% off and 85% right in sign). RPBE met it. Trends between faces are barely tested. No measured case had a halogen, a precursor or a large ligand, or was on Mo or a silicide.", "A random 162 steps were searched again on PET-MAD alone, about three times as hard and from another seed. In rev-vdW-DF2 its top was over 0.1 eV lower (about 14% of a typical barrier) in 24, and that much higher in 11. Only 10 of the lower ones were converged saddles that lead to the products, and those were at most 0.5 eV lower.", "As a test of the program alone, VASP made r²SCAN+rVV10 single points on the same structures for 1099 steps of smaller fragments without spin. Its barriers differed from our DFT code's by a mean 0.004 eV (0.6% of their mean size), and by at most 0.03."], "outcome": "The top is a saddle that was converged on DFT's forces, with a negative curvature along its mode. DFT relaxations from its two sides gave the structures before and after it. Those could stop at 0.05 eV/Å, so either may be a shelf and no true minimum.", "top_above_the_reactants_eV": {"rev-vdW-DF2": 1.03, "r²SCAN+rVV10": 1.07, "optB88-vdW": 1.03, "RPBE": 1.15, "range": "0.12 eV, 11% of their mean size (0.04 eV without RPBE)"}, "reaction_energy_eV": {"rev-vdW-DF2": -0.43, "r²SCAN+rVV10": -0.5, "optB88-vdW": -0.4, "RPBE": -0.38, "range": "0.12 eV, 28% of their mean size (0.10 eV without RPBE)", "signs": "agree"}, "rates": {"about": "By transition-state theory, at kT/h over the highest in free energy of the top and the two sides, with no tunnelling, diffusion or count of equivalent paths. Where two fragments meet, a constant is per site, and is to be multiplied by both coverages. The adsorbate's atoms vibrate harmonically on a rigid slab, with imaginary modes and those under 50 cm⁻¹ raised to that, which understates the entropy of what is loosely bound.", "°C": [200, 300, 400], "forward": {"rev-vdW-DF2_zero_point_change_to_the_top_eV": -0.06, "rev-vdW-DF2_prefactor_over_the_top_at_300_°C_per_s": "9.4e+12", "log10_rate_constant_per_s": {"rev-vdW-DF2": [2.5, 4.4, 5.7], "r²SCAN+rVV10": [2.1, 4.0, 5.4], "optB88-vdW": [2.5, 4.4, 5.7], "RPBE": [1.2, 3.3, 4.8], "range": [1.3, 1.1, 0.9], "range_without_RPBE": [0.4, 0.4, 0.3]}}, "backward": {"rev-vdW-DF2_zero_point_change_to_the_top_eV": -0.02, "rev-vdW-DF2_prefactor_over_the_top_at_300_°C_per_s": "5.5e+12", "log10_rate_constant_per_s": {"rev-vdW-DF2": [-2.7, 0.0, 2.0], "r²SCAN+rVV10": [-3.8, -0.9, 1.1], "optB88-vdW": [-2.3, 0.3, 2.2], "RPBE": [-3.4, -0.6, 1.4], "range": [1.5, 1.2, 1.1], "range_without_RPBE": [1.5, 1.2, 1.1]}}}, "in_rev-vdW-DF2": {"apart": {"cyclo[CH(O)CHCHCHCH]*": "O to 1 Ir; C to 1 Ir (×4)", "(Cp)*": "C to 1 Ir (×5)", "O*": "O to 3 Ir"}, "along_the_path": {"before": {"eV_against_the_top_on_the_structures_mesh": -1.0, "parting_O1–C2_Å": 1.4, "bonded": "O to 1 Ir; C to 1 Ir (×4)"}, "top": {"eV_against_the_top_on_the_structures_mesh": 0.0, "parting_O1–C2_Å": 1.92, "bonded": "O to 3 Ir; C to 1 Ir (×4)"}, "after": {"eV_against_the_top_on_the_structures_mesh": -1.48, "parting_O1–C2_Å": 3.0, "bonded": "O to 3 Ir; C to 1 Ir (×5)"}}, "at_the_top": {"bonds_to_the_slab_Å": {"O1–Ir(s)": [2.02, 2.16, 2.17], "C4–Ir(s)": [2.24], "C6–Ir(s)": [2.19], "C8–Ir(s)": [2.12], "C10–Ir(s)": [2.18]}, "own_bonds_Å": {"C2–C4": 1.46, "C4–C6": 1.45, "C6–C8": 1.49, "C2–C10": 1.47, "C8–C10": 1.51}, "bader_charge_e": -0.69, "bader_charges_e": {"O1": -0.8, "C2": 0.11, "C4": -0.08, "C6": -0.08, "C8": -0.08, "C10": -0.08}, "work_function_eV": {"clean": 5.75, "with_it": 4.55}, "d_band_centre_of_the_bonded_atoms_when_clean_eV": -2.13, "largest_move_of_a_slab_atom_Å": 0.23, "wavenumbers_cm-1": "396i 152 176 211 280 305 407 414 434 567 611 732 741 838 872 889 905 927 933 963 999 1026 1038 1211 1229 1261 1318 1333 2998 3050 3053 3076 3111", "structure_Å": "O1 0.00 0.00 1.39; C2 1.44 -0.09 2.66; H3 0.71 -0.07 3.47; C4 2.24 -1.28 2.39; H5 1.98 -2.25 2.80; C6 3.60 -0.85 2.15; H7 4.47 -1.43 2.48; C8 3.66 0.64 2.07; H9 4.40 1.15 2.71; C10 2.22 1.08 2.22; H11 2.01 2.05 2.68; Ir(s) 1.46 1.05 0.18; Ir(s) 0.01 -1.48 0.01; Ir(s) -1.37 0.98 0.04; Ir(s) 2.78 -1.46 0.22; Ir(s) 4.17 0.97 0.05"}}, "run_times": ["a search for a fragment's poses with the learned potential PET-MAD (107 atoms): 708 s on 16 vCPUs (AMD EPYC).", "a search for a step's saddles with the learned potential PET-MAD (107 atoms): 1,430 s on 16 vCPUs (AMD EPYC).", "rev-vdW-DF2 search for a saddle and its ends in our DFT code, with the learned potential PET-MAD choosing the steps (107 atoms): 1,947 s on 16 vCPUs (AMD EPYC).", "rev-vdW-DF2 relaxation of a slab in our DFT code (96 atoms): 58 s on 16 vCPUs (AMD EPYC).", "rev-vdW-DF2 single point on a slab in our DFT code, with a search for lower electronic states, 3 runs (96 to 107 atoms): 30 to 648 s each on 16 vCPUs (AMD EPYC).", "r²SCAN+rVV10 single point on a slab in our DFT code, with a search for lower electronic states, 2 runs (96 to 107 atoms): 206 to 289 s each on 16 vCPUs (AMD EPYC).", "optB88-vdW single point on a slab in our DFT code, with a search for lower electronic states, 2 runs (96 to 107 atoms): 52 to 92 s each on 16 vCPUs (AMD EPYC).", "RPBE single point on a slab in our DFT code, with a search for lower electronic states, 2 runs (96 to 107 atoms): 39 to 71 s each on 16 vCPUs (AMD EPYC).", "searches for saddles and their ends with a learned potential, and not DFT (107 atoms): 17 s on one shared H100.", "rev-vdW-DF2 force constants of an adsorbate by finite differences in our DFT code, 2 runs (107 atoms): 993 to 1,291 s each on 16 vCPUs (AMD EPYC)."]}